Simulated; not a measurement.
{"formula": "HfV2", "space_group": "I4_122", "property": "plasma frequency and Fermi velocity", "method": {"name": "r²SCAN", "program": "The DFT code and BoltzTraP2 26.3.1", "known_error": "In our tests on 28 metals, its plasma frequencies missed the measured ones by 13% in the median and were mostly too high, most of all in the magnets Fe and FeSn, at 1.7 and 2.6 times the measured."}, "notes": ["BoltzTraP2 interpolated the bands from 630 irreducible k-points. The sums over the Fermi surface are at 300 K, without spin–orbit coupling. The plasma frequency is Drude's, unscreened. All electrons are taken to have one mean free path λ, which isn't calculated. Correlations that make electrons heavier are left out.", "These are the figures of the magnetic order that is given, and can change much with that order.", "The remaining notes are on the crystal's structure and ground state.", "A real form can lie above another if it is made at high pressure or temperature. DFT can also misrank two forms, as r²SCAN puts rutile above anatase, and hcp Co above bcc.", "r²SCAN can give a metal moments that are too large, or that the real one lacks, and can choose the wrong order."], "caution": "The crystal's structure or ground state is in some doubt; see the notes after the results.", "structure": {"cell": {"a": 5.403, "c": 6.892}, "sites": [["Hf", "4a", 0, 0, 0], ["V", "8f", 0.5083, 0.25, 0.125]], "relaxed_in": "r²SCAN", "starting_structure": "a measured one from the Crystallography Open Database"}, "values": {"plasma_frequency_eV": 1.57, "rms_fermi_velocity_1e5_m_per_s": 1.15, "resistivity_times_mean_free_path_1e-16_ohm_m2": 26.0, "lowest_plasma_frequency_eV": 1.14, "highest_plasma_frequency_eV": 2.2, "resistivity_times_mean_free_path_along_best_axis_1e-16_ohm_m2": 14.1, "resistivity_times_mean_free_path_along_worst_axis_1e-16_ohm_m2": 44.8}, "ground_state": {"method": "r²SCAN", "program": "dft", "energy_above_hull_meV_per_atom": 29, "magnetic_order": "antiferromagnetic"}, "notes_on_the_results": {"notes": ["The plasma frequency is 1.14 eV in the ab plane and 2.20 along c, with a root mean square of 1.57.", "The resistivity times λ is 44.8 × 10⁻¹⁶ Ω m² in the ab plane and 14.1 along c, with a harmonic mean of 26.0.", "The remaining notes are on the crystal's structure and ground state.", "The crystal's structure is within 0.1 Å of space group I4_1/amd.", "The crystal's relaxation began in space group Fd-3m with 6 atoms in the primitive cell, and didn't keep that symmetry.", "Another structure of this formula, one built by analogy with a form of ZrV₂, in space group P6_3/mmc, lies 8 meV per atom below the crystal.", "Against the structure on which the magnetic orders were first compared, the lowest one's relaxation strains the crystal by up to 6.9% and shifts atoms by up to 0.04 Å."]}, "run_times": {"this_property": ["r²SCAN single point with band energies, 8 runs (12 atoms, 567 k-points, spin-polarised): from 78 s to 3.3 min (both of those: bands at 320 k-points) on 16 vCPUs (AMD EPYC), summing to 18 min.", "BoltzTraP2, band interpolation and Boltzmann transport, 4 runs (12 atoms): from 4 s (22 bands, 48 irreducible k-points) to 6 s (24 bands, 630 irreducible k-points) on 4 vCPUs (AMD EPYC), summing to 18 s.", "Together these used 4.7 vCPU-hours."]}}